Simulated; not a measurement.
{"formula": "CaH3SBr3", "space_group": "Cm", "property": "spin–orbit splittings at the band edges", "method": {"name": "r²SCAN with spin–orbit coupling", "program": "dft", "known_error": "In our tests on 11 semiconductors with no atom heavier than tellurium, r²SCAN's split-off energies were typically 5% under the measured ones (in Carrier and Wei, arXiv:cond-mat/0403409), while its gaps are usually too narrow, and its spin splittings have had only one test against measurement (Sakano et al., arXiv:1205.3005)."}, "notes": ["The bands, and so the gap, were made self-consistent with spin–orbit coupling, with no atom moved.", "Coordinates of k are in the reciprocal axes of the conventional cell.", "The remaining notes are on the crystal's structure and ground state.", "The gap in r²SCAN+rVV10 is typically 20 to 30% too narrow, by our tests."], "caution": "Some of these results are doubtful; see the notes after them.", "values": {"r²SCAN_gap_without_the_coupling_eV": 4.82, "r²SCAN_gap_with_the_coupling_eV": 4.67, "valence_top_at": "near k = (0, 0.01, 0)", "conduction_bottom_at": "zone-boundary point k = (1, 0, 0)", "valence_spin_splitting_meV": 5, "valence_spin_splitting_coefficient_α_eV_Å": 0.12, "conduction_spin_splitting_meV": 0, "conduction_spin_splitting_coefficient_α_eV_Å": "under 0.05"}, "structure": {"cell": {"a": 14.414, "b": 4.317, "c": 11.045, "beta": 90.14}, "sites": [["Ca", "2a", 0, 0, 0], ["Ca", "2a", 0.001, 0, 0.4956], ["H", "2a", 0.2739, 0, 0.6124], ["H", "2a", 0.6861, 0, 0.1343], ["H", "4b", 0.2927, 0.2765, 0.2071], ["H", "4b", 0.308, 0.2234, 0.7605], ["S", "2a", 0.2431, 0, 0.7313], ["S", "2a", 0.7325, 0, 0.2461], ["Br", "2a", 0.0557, 0, 0.2464], ["Br", "2a", 0.3663, 0, 0.0371], ["Br", "2a", 0.3677, 0, 0.448], ["Br", "2a", 0.6263, 0, 0.5513], ["Br", "2a", 0.6297, 0, 0.9536], ["Br", "2a", 0.9429, 0, 0.7499]], "relaxed_in": "r²SCAN+rVV10", "starting_structure": "a calculated one from the Alexandria database"}, "ground_state": {"method": "r²SCAN+rVV10", "program": "dft", "energy_above_hull_meV_per_atom": 10, "magnetic_order": "none"}, "notes_on_the_results": {"notes": ["Without the coupling, the valence edge at Γ has three levels within 69 meV. With it, the second pair of levels there lies 35 meV lower than the first, and the third 291 meV lower. The closest fit to one threefold level has a split-off energy of 268 meV. That doesn't count as a value, since without the coupling another level lies only 183 meV beyond them, and may be among those pairs.", "Without the coupling, the conduction edge isn't a threefold level that lies clear of the other bands, so it gets no split-off energy.", "Spins at the valence edge: the band's two branches lie 4.7 meV apart. The edge lies 0.020 Å⁻¹ from Γ, where time reversal makes them meet, and 1.1 meV higher than the band there. Near Γ they part by 2αk, with a linear coefficient α of 0.12 eV Å along [0 1 0], 0.07 roughly along [1 0 2], and next to nothing at right angles to both. The spins keep mostly to one axis, roughly along [1 0 2]. Their component along it makes up 90% of their squared length, with each direction of k weighted by its splitting squared. But the spin–orbit field that splits the branches keeps less to one axis than the spins do, since they follow it more fully along some axes than along others. The field's share, which is the largest α² over the sum of α² along α's three principal axes, is 72%, and counts as the overall share. Rashba's pattern makes up 80% of the spins' squared length, with the same weights.", "Spins at the conduction edge: the band's two branches lie within 1 meV of each other. Near the zone-boundary point k = (1, 0, 0) they have no splitting that is linear in k, or one with a coefficient under 0.05 eV Å. The fit gives about 0.030, which is too small to be resolved here."]}, "run_times": {"this_property": ["r²SCAN single point (16 atoms, 24 k-points): 19 s on 4 vCPUs (Intel Xeon).", "r²SCAN single point (16 atoms, 108 k-points): 6 s on 16 vCPUs (Intel Xeon).", "r²SCAN single point with band energies (16 atoms, 24 k-points, bands at 63 k-points): 13 s on 16 vCPUs (Intel Xeon).", "r²SCAN single point with band energies (16 atoms, 24 k-points, bands at 17 k-points): 15 s on 4 vCPUs (Intel Xeon).", "r²SCAN+SOC single point with band energies (16 atoms, 24 k-points, with a search for the band edges over many further k-points): 30 s on 16 vCPUs (Intel Xeon).", "Together these used 15 vCPU-minutes."]}}